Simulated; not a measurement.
{"formula": "Rb3P2Br9", "space_group": "P-3m1", "property": "effective masses", "method": {"name": "r²SCAN+rVV10 without spin–orbit coupling or phonons, as the bare bands' conductivity masses, averaged over each edge's carriers at 300 K", "program": "The DFT code and BoltzTraP2 26.3.1", "known_error": "In our tests against HSE06 with spin–orbit coupling, r²SCAN's mean masses were 8% off for the electrons of 12 semiconductors and 13% off for the holes of nine, which were mostly too light."}, "notes": ["A carrier's mass is the harmonic mean over directions.", "The distance to the next band is the least at one k-point, among the states within 0.1 eV of the edge.", "The remaining notes are on the crystal's structure and ground state.", "The gap of a halide in r²SCAN+rVV10 is typically 25 to 35% too narrow, by our tests."], "structure": {"cell": {"a": 7.41, "c": 9.08}, "sites": [["Rb", "1a", 0, 0, 0], ["Rb", "2d", "1/3", "2/3", 0.3176], ["P", "2d", "1/3", "2/3", 0.8102], ["Br", "3e", 0.5, 0, 0], ["Br", "6i", 0.175, 0.825, 0.6678]], "relaxed_in": "r²SCAN+rVV10", "starting_structure": "a calculated one, made by putting other elements into a structure from the Materials Project or the Crystallography Open Database and relaxing it with the learned potential PET-OMat"}, "values": {"electron_mass_mₑ": 0.35, "electron_masses_by_direction_mₑ": {"in the ab plane": 0.36, "along c": 0.34}, "electron_density_of_states_mass_mₑ": 0.62, "effective_density_of_conduction_states_at_300_K_per_cm3": 1.2e+19, "conduction_bottom_at": "Γ", "distance_to_the_next_conduction_band_eV": 0.62, "hole_mass_mₑ": 0.87, "hole_masses_by_direction_mₑ": {"in the ab plane": 2.2, "along c": 0.39}, "hole_density_of_states_mass_mₑ": 2.0, "effective_density_of_valence_states_at_300_K_per_cm3": 7e+19, "valence_top_at": "Γ", "distance_to_the_next_valence_band_eV": 0.87}, "ground_state": {"method": "r²SCAN+rVV10", "program": "dft", "energy_above_hull_meV_per_atom": 0, "magnetic_order": "none"}, "run_times": {"this_property": ["r²SCAN+rVV10 single point with band energies, 6 runs (14 atoms, 18 k-points): from 4 s (bands at 24 k-points) to 19 s (bands at 320 k-points) on 16 vCPUs, summing to 65 s.", "r²SCAN+rVV10 single point with band energies (14 atoms, 18 k-points, bands at 1 k-point): 10 s on 4 vCPUs (Intel Xeon).", "BoltzTraP2, band interpolation and Boltzmann transport (14 atoms, 3 bands, 556 irreducible k-points): 12 s on 4 vCPUs (AMD EPYC).", "Together these used 19 vCPU-minutes."]}}